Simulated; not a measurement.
{"formula": "MnNi4Pt", "space_group": "F-43m", "property": "orbital make-up of the electronic states", "method": {"name": "r²SCAN, with Löwdin's projections of the states", "program": "our DFT code", "known_error": "In our tests on 61 crystals, our DFT code and VASP agreed within 0.05 eV on a centre and 1 point on a share nine times in ten, but another choice of orbitals often changes a share by 10 to 60% of itself, and typically moves a centre by 0.1 eV, or by 0.3 for an early metal's d and 0.7 for a metal's p."}, "notes": ["Our DFT code projects the states on free atoms' orbitals, made orthogonal by Löwdin's method, and our own script averages over energy, so counts and shares are approximate.", "A shell's centre is the mean energy of the middle 80% of its filled states, over all its element's atoms, and its marks are the means around their 10% and 90% points. Its count includes its share of the bonds, so a formally empty shell has one too.", "Energies are from the Fermi level, and states are counted down to −12 eV. A shell may have gaps between its marks, so its centre is a mean and needn't be a level. Weight in a distant band can pull a mark far out, and the centre too.", "Densities of states are of both spins, and are converged to about 5%, except beside narrow peaks and in dips. Those at the Fermi level are averaged over about 0.1 eV, so beside a steep edge they take in its tail.", "The rest of the states lies in shells that aren't named, such as most elements' outer s, or in no orbital, as between the atoms. Most metals' empty p shells aren't projected on, so their neighbours' counts and shares take in part of that weight.", "These states are calculated without spin–orbit coupling, which would split Pt 5d.", "The remaining notes are on the crystal's structure and ground state.", "r²SCAN can give a metal moments that are too large, or that the real one lacks, and can choose the wrong order."], "caution": "The crystal's structure or ground state is in some doubt; see the notes after the results.", "structure": {"cell": {"a": 6.599}, "sites": [["Mn", "4a", 0, 0, 0], ["Ni", "16e", 0.6242, 0.6242, 0.6242], ["Pt", "4c", 0.25, 0.25, 0.25]], "relaxed_in": "r²SCAN", "starting_structure": "a calculated one from the Alexandria database"}, "values": {"filled_shells": {"Mn 3d": {"electrons_per_atom": 5.6, "centre_eV": -2.71, "lower_mark_eV": -4.6, "upper_mark_eV": -1.0}, "Ni 3d": {"electrons_per_atom": 8.8, "centre_eV": -2.09, "lower_mark_eV": -4.2, "upper_mark_eV": -0.5}, "Pt 5d": {"electrons_per_atom": 9.1, "centre_eV": -3.45, "lower_mark_eV": -5.2, "upper_mark_eV": -0.8}}, "states_at_the_fermi_level_per_eV_per_atom": 0.95, "mean_states_per_eV_per_atom_in_ranges_from_the_fermi_level": {"−1.5 to 0 eV": 2.06, "−0.3 to 0 eV": 1.18, "0 to 0.3 eV": 0.8, "0 to 1.5 eV": 0.57}, "shares_at_the_fermi_level_percent": {"Ni 3d": 74, "Pt 5d": 9, "Mn 3d": 6, "the rest": 11}, "states_at_the_fermi_level_per_eV_per_atom_of_its_element": {"Mn 3d": 0.33, "Ni 3d": 1.06, "Pt 5d": 0.5}}, "ground_state": {"method": "r²SCAN", "program": "our DFT code", "energy_above_hull_meV_per_atom": 115, "magnetic_order": "ferromagnetic"}, "notes_on_the_results": {"notes": ["Within 1.5 eV of the Fermi level the density of states, per eV and atom and averaged over about 0.1 eV, is highest (2.84) at −0.85 eV. It stays above half of that from −1.48 to −0.28 eV. Within 1.5 eV of the Fermi level it is lowest (0.39) at +1.15 eV.", "The remaining notes are on the crystal's structure and ground state.", "A non-collinear magnetic order, of which none was calculated, is likely to be lower."]}, "run_times": {"this_property": ["Our DFT code, r²SCAN single point with density of states (6 atoms, 9×9×9 k-mesh, 17×17×17 k-mesh for the density of states, spin-polarised): 2.2 min on 4 vCPUs (Intel Xeon)."]}}